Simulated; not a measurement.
{"formula": "AgGaSe2", "space_group": "I-42d", "property": "pair of antisites", "of": {"defect": "Ag and Ga on each other's sites", "charge": 0}, "method": {"name": "r²SCAN supercell, relaxed in a fixed cell", "program": "dft", "known_error": "It wasn't checked against measurement; in our tests larger cells changed it by up to 0.52 eV, and may change it by more where the two atoms aren't neighbours or leave their sites."}, "notes": ["Two nearby atoms of unlike elements, from among Ag and Ga, were exchanged in a supercell of 64 atoms that repeats every 12.0 Å, and all atoms were relaxed in the fixed cell.", "Only the neutral defect was calculated, though in a crystal with a gap a charged one may cost less.", "The remaining notes are on the crystal's structure and ground state.", "r²SCAN puts Cu's and Ag's filled d levels too high, so such a compound's gap is typically 0.6 to 1.1 eV too narrow, and can close."], "values": {"energy_to_exchange_two_nearby_atoms_eV": 1.53}, "structure": {"cell": {"a": 6.016, "c": 10.995}, "sites": [["Ag", "4a", 0, 0, 0], ["Ga", "4b", 0, 0, 0.5], ["Se", "8d", 0.2823, 0.25, 0.125]], "relaxed_in": "r²SCAN", "starting_structure": "a measured one from the Crystallography Open Database"}, "ground_state": {"method": "r²SCAN", "program": "dft", "energy_above_hull_meV_per_atom": 0, "magnetic_order": "none"}, "notes_on_the_results": {"notes": ["The cheapest pair is Ag–Ga (4.25 Å), whose exchange takes 1.53 eV.", "The mean distance to the atoms that were nearest to each site goes from 2.65 to 2.47 Å with Ga on Ag's site (4 Se) and from 2.42 to 2.59 Å with Ag on Ga's site (4 Se).", "The crystal's gap in r²SCAN is 0.84 eV, and the swap leaves 2.0 electrons in it, about 0.2 eV above the valence band. Further filled levels lie up to about 0.1 eV above the valence band.", "A learned potential (PET-OMat) gave DFT its first guesses, and found no other low minimum by pushing the atoms around this pair, leaving aside any in which it goes back. Also relaxed: Ag–Ga (4.07 Å), 0.07 eV higher."]}, "run_times": {"this_property": ["The learned potential PET-OMat, relaxations of a supercell with an antisite pair (64 atoms, 2 defect positions): 38 s on 16 vCPUs (AMD EPYC).", "r²SCAN relaxation in a fixed cell, 3 runs (64 atoms, 2×2×2 k-mesh, 5 steps): 71 to 76 s each on 16 vCPUs (AMD EPYC), summing to 3.7 min.", "r²SCAN single point, 6 runs (64 atoms): from 68 s (2×2×2 k-mesh, spin-polarised) to 2.1 min (3×3×3 k-mesh) on 16 vCPUs (AMD EPYC), summing to 9.6 min.", "r²SCAN single point (8 atoms, 4×4×4 k-mesh): 5 s on 4 vCPUs (Intel Xeon Platinum 8559C).", "Together these used 3.7 vCPU-hours.", "Its runs, timed or not, include those on the perfect crystal."]}}